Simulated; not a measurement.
{"formula": "Ag2GeTeS2", "space_group": "Imm2", "property": "Bader charges", "method": {"name": "r²SCAN+rVV10, with Bader's analysis of the density", "program": "our DFT code", "known_error": "In our tests on over 100 crystals, our DFT code's and VASP's mean charges of an element differed by 0.01 e in the median, and by about 0.3 e at most, in perchlorates, where our DFT code's match a calculation with all the electrons."}, "notes": ["A Bader charge is not an oxidation state: in a salt it's usually smaller, and in an alloy it also counts how the atoms share the space.", "Our own script averages the atoms' charges, and gives any maximum of the density on a bond between two like atoms of a non-metal or metalloid to those atoms.", "The values leave out spin–orbit coupling.", "The remaining notes are on the crystal's structure and ground state.", "The ground state's two gaps alone don't show whether spin–orbit coupling has inverted the bands.", "r²SCAN+rVV10 puts Cu's and Ag's filled d levels too high, so such a compound's gap is typically 0.6 to 1.1 eV too narrow, and can close."], "structure": {"cell": {"a": 4.113, "b": 11.946, "c": 6.062}, "sites": [["Ag", "4d", 0, 0.3204, 0], ["Ge", "2a", 0, 0, 0.0779], ["Te", "2b", 0, 0.5, 0.3006], ["S", "4d", 0, 0.1576, 0.2643]], "relaxed_in": "r²SCAN+rVV10", "starting_structure": "a calculated one, made by putting other elements into a structure from the Materials Project or the Crystallography Open Database and relaxing it with the learned potential PET-OMat"}, "values": {"mean_charges_e": {"Ag": 0.38, "Ge": 0.98, "Te": -0.23, "S": -0.76}, "mean_basin_volumes_Å3": {"Ag": 22.6, "Ge": 16.4, "Te": 36.4, "S": 25.5}}, "ground_state": {"method": "r²SCAN+rVV10", "program": "our DFT code", "energy_above_hull_meV_per_atom": 37, "magnetic_order": "none"}, "run_times": {"this_property": ["Our DFT code, r²SCAN+rVV10 single point with Bader charges (6 atoms, 240 k-points): 16 s on 4 vCPUs (AMD EPYC)."]}}